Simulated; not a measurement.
{"material": "amorphous Hf₅₁Y₂₃Zr₁₅Si₁₁ oxynitride with 16% N", "family": "amorphous high-κ oxides", "design": {"base": "Hf", "second": "Zr", "second_percent": 15, "third": "Y", "third_percent": 23, "fourth": "Si", "fourth_percent": 11, "nitrogen": 16}, "nominal_atomic_percent": {"Hf": 18.58, "N": 10.17, "O": 53.4, "Si": 4.01, "Y": 8.38, "Zr": 5.46}, "method": "One cell of this glass, which learned potentials quenched from the melt and DFT then relaxed. One cell's values scatter about the glass's. Springs kept the hot anions from pairing. So fast a quench leaves more disorder than a real glass has, and the composition may really crystallise or unmix. VASP then calculated the cells in r²SCAN+rVV10 at one k-point, without spin. A cell counts as relaxed if no force is over 0.15 eV/Å. A learned potential proposes how the ions follow a strain or a field, and directions in which it slides are pinned. That can leave one cell's modulus a fifth too high. The moduli are Voigt's averages, an upper bound. Neighbours are counted within 1.32 times the cation's usual distance to its three nearest anions, and their means are over the cations. The mean bond length averages each kind of bond's median. The formation energy is from the elements' crystals and molecules, whose runs had their own cutoff and k-meshes, with no correction. The electrons' responses are plain r²SCAN's. The spectrum is of independent electrons on a finer mesh, with the empty bands raised by HSE06's shift. Tauc's line is fitted where α is 30,000 to 200,000 per cm, and no gap is given where it ends well below the cells' lowest transitions. The index is at 633 nm, from ε∞ in a finite field, with that spectrum's dispersion.", "check_against_measurements": {"summary": "Against measurements on dense films and bulk glasses of oxides and oxynitrides, this method's mean error, and its root-mean-square error in a change, were: density 1% low and 5% (45 cases); Young's modulus 18% low and 21% (29 cases); index 1% high and 3% (34 cases); dielectric constant κ 3% low and 37% (76 cases); Tauc gap 13% low and 23% (31 cases, and 1 with no value). Over amorphous materials of all sorts, they were 1% high and 2% for 50 bond lengths, and 1% high and 13% for 53 coordination numbers. No formation energy or thermal conductivity was compared.", "properties": {"density": {"bar": "met", "least_change_taken_as_resolved": "12%"}, "Young's modulus": {"bar": "missed, with an error in a change of 21% (23% among films), against a bar of 11% and 64% for predicting no change", "least_change_taken_as_resolved": "26%"}, "refractive index": {"bar": "missed, with an error in a change of 4.1% among films, against a bar of 3.5% and 19% for predicting no change", "least_change_taken_as_resolved": "7%"}, "dielectric constant κ": {"bar": "missed, with an error in a change of 37% (45% among films), against a bar of 15% and 90% for predicting no change", "least_change_taken_as_resolved": "57%"}, "Tauc gap": {"bar": "missed, with an error in a change of 23%, against a bar of 9% and 39% for predicting no change", "least_change_taken_as_resolved": "26%"}, "mean bond length": {"bar": "missed, with an error in a change of 2.7% among films, against a bar of 2% and 22% for predicting no change", "least_change_taken_as_resolved": "4%"}, "mean coordination number": {"bar": "missed, with an error in a change of 13% (15% among films), against a bar of 10% and 69% for predicting no change", "least_change_taken_as_resolved": "17%"}}}, "atoms_in_the_cell": {"Hf": 18, "N": 10, "O": 51, "Si": 4, "Y": 8, "Zr": 5}, "density_g_per_cm3": 7.424, "youngs_modulus_gpa": 130.251, "mean_coordination": 5.943, "mean_bond_length_angstrom": 2.129, "formation_energy_ev_per_atom": -3.292, "static_dielectric_constant": 19.035, "refractive_index": 2.156, "tauc_gap_ev": 3.988, "bulk_modulus_gpa": 123.43, "shear_modulus_gpa": 49.184, "electronic_dielectric_constant": 4.47, "hse06_gap_between_levels_at_gamma_ev": 4.213, "failures": [], "structure_from_the_learned_potential": {"cubic_cell_side_angstrom": 10.674, "positions_angstrom": {"Hf": [[8.42, 1.044, 9.709], [1.874, 3.732, 10.196], [8.313, 5.622, 2.482], [6.706, 9.668, 7.587], [0.368, 4.245, 2.447], [5.687, 3.956, 4.116], [8.459, 8.333, 0.088], [5.555, 10.362, 0.619], [6.282, 1.964, 6.687], [10.479, 2.646, 7.927], [4.594, 5.204, 8.192], [3.136, 6.095, 5.413], [0.151, 9.684, 7.814], [6.084, 7.617, 5.33], [0.592, 0.309, 1.103], [8.634, 7.229, 7.775], [10.642, 1.457, 4.707], [8.638, 9.534, 4.732]], "N": [[4.83, 9.611, 9.306], [2.295, 4.035, 1.692], [2.153, 10.54, 7.987], [10.513, 6.182, 2.406], [1.748, 2.022, 5.711], [9.371, 6.776, 9.707], [6.767, 8.942, 3.885], [1.984, 2.676, 8.332], [7.768, 8.346, 6.261], [1.882, 1.612, 0.186]], "O": [[2.511, 6.446, 7.329], [4.516, 1.365, 0.287], [8.993, 0.64, 3.731], [6.512, 6.008, 3.878], [8.037, 7.492, 1.881], [1.241, 8.21, 9.059], [2.602, 6.857, 2.176], [8.799, 9.383, 8.582], [6.875, 0.856, 8.313], [1.351, 6.651, 4.643], [6.39, 0.739, 2.277], [6.272, 4.65, 8.945], [5.371, 2.028, 4.859], [6.823, 3.804, 6.032], [10.174, 8.458, 3.975], [5.051, 6.168, 6.417], [6.728, 7.771, 8.623], [5.09, 9.107, 6.473], [10.126, 9.228, 0.571], [9.278, 6.031, 4.607], [0.993, 1.234, 2.885], [10.234, 10.444, 5.972], [7.004, 0.273, 5.802], [7.708, 3.802, 3.601], [3.588, 0.252, 3.985], [4.423, 1.445, 7.358], [7.466, 10.197, 0.052], [0.827, 4.374, 6.772], [9.45, 3.95, 1.39], [10.458, 7.672, 7.124], [0.012, 4.15, 9.334], [1.705, 5.8, 10.065], [4.184, 7.504, 4.33], [4.642, 5.561, 1.416], [7.302, 2.418, 0.132], [3.52, 4.165, 6.49], [10.305, 0.803, 8.746], [1.813, 9.449, 1.581], [9.436, 2.429, 6.162], [8.915, 5.285, 7.322], [3.803, 3.955, 9.627], [6.115, 8.085, 0.345], [2.38, 9.243, 5.727], [9.549, 1.239, 0.737], [4.335, 6.928, 9.225], [3.7, 4.897, 3.817], [7.184, 5.11, 0.969], [8.623, 2.772, 8.626], [4.652, 9.447, 2.178], [10.338, 3.446, 4.097], [5.115, 3.087, 2.457]], "Si": [[5.429, 8.053, 9.578], [3.263, 5.368, 2.213], [10.551, 6.888, 3.971], [2.134, 3.325, 6.765]], "Y": [[8.153, 2.084, 2.153], [5.641, 7.399, 2.303], [1.02, 7.569, 0.615], [3.184, 1.87, 2.177], [2.635, 8.861, 3.5], [8.46, 4.55, 9.871], [3.159, 8.528, 7.872], [5.53, 3.72, 0.352]], "Zr": [[8.792, 4.253, 5.547], [3.041, 0.45, 6.05], [3.19, 1.112, 9.177], [0.682, 6.13, 8.337], [5.675, 10.664, 3.907]]}}, "structure_relaxed_by_dft": {"cubic_cell_side_angstrom": 10.681, "positions_angstrom": {"Hf": [[8.435, 1.045, 9.713], [1.871, 3.745, 10.193], [8.318, 5.636, 2.489], [6.676, 9.688, 7.609], [0.371, 4.249, 2.46], [5.692, 3.969, 4.123], [8.456, 8.344, 0.093], [5.566, 10.364, 0.624], [6.312, 1.979, 6.702], [10.485, 2.65, 7.926], [4.592, 5.196, 8.188], [3.141, 6.106, 5.413], [0.145, 9.687, 7.835], [6.081, 7.629, 5.331], [0.592, 0.312, 1.099], [8.627, 7.237, 7.786], [10.629, 1.455, 4.717], [8.64, 9.546, 4.759]], "N": [[4.865, 9.614, 9.279], [2.299, 4.036, 1.691], [2.167, 10.539, 7.983], [10.51, 6.191, 2.417], [1.745, 2.002, 5.717], [9.388, 6.779, 9.725], [6.777, 8.949, 3.888], [2.004, 2.681, 8.342], [7.756, 8.359, 6.281], [1.89, 1.625, 0.19]], "O": [[2.504, 6.429, 7.337], [4.52, 1.35, 0.278], [8.973, 0.655, 3.753], [6.522, 6.012, 3.888], [8.026, 7.501, 1.885], [1.238, 8.224, 9.046], [2.598, 6.864, 2.167], [8.8, 9.391, 8.596], [6.886, 0.87, 8.328], [1.349, 6.644, 4.648], [6.396, 0.734, 2.26], [6.279, 4.648, 8.944], [5.428, 2.04, 4.858], [6.82, 3.842, 6.05], [10.176, 8.47, 3.991], [5.032, 6.198, 6.426], [6.741, 7.776, 8.64], [5.076, 9.139, 6.453], [10.13, 9.234, 0.564], [9.278, 6.038, 4.617], [0.986, 1.216, 2.896], [10.238, 10.457, 5.992], [7.016, 0.275, 5.823], [7.714, 3.815, 3.616], [3.604, 0.263, 3.998], [4.44, 1.447, 7.347], [7.473, 10.208, 0.05], [0.835, 4.351, 6.775], [9.464, 3.954, 1.398], [10.454, 7.685, 7.129], [0.012, 4.141, 9.336], [1.7, 5.813, 10.051], [4.188, 7.509, 4.319], [4.654, 5.568, 1.432], [7.314, 2.428, 0.124], [3.528, 4.164, 6.473], [10.323, 0.809, 8.763], [1.825, 9.457, 1.553], [9.432, 2.433, 6.169], [8.975, 5.293, 7.337], [3.806, 3.975, 9.632], [6.11, 8.098, 0.354], [2.383, 9.226, 5.719], [9.543, 1.228, 0.75], [4.343, 6.921, 9.23], [3.697, 4.904, 3.819], [7.188, 5.102, 0.978], [8.629, 2.769, 8.625], [4.646, 9.458, 2.184], [10.335, 3.443, 4.101], [5.12, 3.085, 2.465]], "Si": [[5.435, 8.048, 9.587], [3.264, 5.372, 2.213], [10.557, 6.896, 3.981], [2.15, 3.303, 6.759]], "Y": [[8.148, 2.101, 2.153], [5.648, 7.406, 2.313], [1.017, 7.571, 0.594], [3.199, 1.843, 2.178], [2.65, 8.87, 3.478], [8.465, 4.544, 9.888], [3.164, 8.518, 7.87], [5.528, 3.729, 0.358]], "Zr": [[8.795, 4.262, 5.548], [3.05, 0.426, 6.061], [3.195, 1.114, 9.187], [0.66, 6.127, 8.316], [5.696, 0.003, 3.914]]}}, "run_times": ["melt and quench on the learned potential PET-MAD-S 1.6 (with VASP's single points, to correct its pressure), 6 runs (96 to 101 atoms): 5,274 to 13,722 s each on 4 vCPUs (AMD EPYC).", "r²SCAN+rVV10 relaxation in VASP, 6 runs (96 to 101 atoms): 282 to 709 s each on 16 vCPUs (AMD EPYC).", "r²SCAN response to a field in VASP, 4 runs (96 to 99 atoms): 1,644 to 2,134 s each on 16 vCPUs (AMD EPYC).", "r²SCAN+rVV10 force constants in VASP, 4 runs (96 to 99 atoms): 471 to 973 s each on 16 vCPUs (AMD EPYC, Intel Xeon).", "r²SCAN+rVV10 elastic constants in VASP, 6 runs (96 to 101 atoms): 1,096 to 2,461 s each on 16 vCPUs (AMD EPYC).", "HSE06 levels in VASP, 4 runs (96 to 99 atoms): 203 to 505 s each on 16 vCPUs (AMD EPYC).", "r²SCAN optical spectrum in VASP, 4 runs (96 to 99 atoms): 551 to 1,313 s each on 16 vCPUs (AMD EPYC, Intel Xeon)."]}